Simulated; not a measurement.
{"formula": "Ba5Y2Al2ZrO13", "space_group": "P6_3/mmc", "property": "refractive index and optical absorption", "method": {"name": "r²SCAN by independent particles, moved to HSE06's gap, without excitons, local fields, phonons or spin–orbit coupling", "program": "dft", "known_error": "In our tests on 54 crystals with direct gaps over 1.2 eV, it missed the refractive index measured below the gap by 3% on average, while Abbe numbers were about a quarter too high, and absorption near the edge was often only half the measured."}, "notes": ["The onsets share the error of HSE06's gap. In our tests on 150 semiconductors to which it gave 1 to 4 eV, HSE06 missed the measured gap by 0.3 eV on average, and was up to about 1 eV too narrow in ionic ones.", "The remaining notes are on the crystal's structure and ground state.", "The gap in r²SCAN is typically 20 to 30% too narrow, by our tests."], "values": {"refractive_index_at_long_wavelengths": 1.86, "electronic_permittivity": 3.46, "refractive_index_at_589_nm": 1.89, "refractive_index_at_589_nm_by_polarisation": {"across c": 1.88, "along c": 1.92}, "birefringence_at_long_wavelengths": 0.03, "birefringence_at_589_nm": 0.033, "abbe_number": 38, "onset_of_direct_absorption_at_1_per_μm_eV": 4.37, "onset_above_band_gap_eV": 0.43, "onset_of_direct_absorption_at_10_per_μm_eV": 6.15, "direct_absorption_at_589_nm_per_μm": 0, "efficiency_of_an_ideal_solar_cell_0.5_μm_thick_by_direct_absorption_percent": 0.0}, "structure": {"cell": {"a": 5.976, "c": 25.048}, "sites": [["Ba", "2c", "1/3", "2/3", 0.25], ["Ba", "4e", 0, 0, 0.137], ["Ba", "4f", "1/3", "2/3", 0.5412], ["Y", "4f", "1/3", "2/3", 0.104], ["Al", "4f", "1/3", "2/3", 0.6812], ["Zr", "2a", 0, 0, 0], ["O", "2d", "1/3", "2/3", 0.75], ["O", "12k", 0.1621, 0.3242, 0.05], ["O", "12k", 0.4943, 0.9886, 0.6585]], "relaxed_in": "r²SCAN", "starting_structure": "a calculated one from the Materials Project"}, "ground_state": {"method": "r²SCAN", "program": "dft", "energy_above_hull_meV_per_atom": 15, "magnetic_order": "none"}, "notes_on_the_results": {"notes": ["Every transition is moved up by 0.96 eV, which makes the least direct gap 3.94 eV, as in HSE06. That is also its band gap.", "The transition across r²SCAN's least direct gap, at Γ, is forbidden or nearly so: its Kane energy 2|p|²/m is under 0.01 eV. The first transition at that point whose mean Kane energy is 1 eV or more lies 2.17 eV higher.", "Direct absorption that is under 1 per μm, but can still matter in a thick piece, begins at the least direct gap of 3.94 eV.", "Some polarisation reaches 1 per μm at 4.15 eV, and at 4.39 eV all of them do, a spread of 0.24 eV. By axis, it is first reached at 4.15 eV across c and 4.39 eV along c.", "Up to 11 eV, the mean ε₂, smoothed by 0.1 eV, has a peak of 5.5 at 7.7 eV."]}, "run_times": {"this_property": ["HSE06 single point with band energies (46 atoms, 16 k-points, bands at 5 k-points): 44 s on 32 vCPUs (AMD EPYC).", "r²SCAN single point with independent-particle optics (46 atoms, 50 k-points, 404 bands, k·p interpolation between the k-points): 93 s on 16 vCPUs (AMD EPYC).", "r²SCAN single point with independent-particle optics (46 atoms, 50 k-points, 1 k-point for the optics, 157 empty bands): 35 s on 16 vCPUs (AMD EPYC).", "Together these used 58 vCPU-minutes."]}}